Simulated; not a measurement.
{"formula": "Sc2Zn5Sn", "space_group": "Cmcm", "property": "optical response and colour of a metal", "method": {"name": "r²SCAN", "program": "dft", "known_error": "In our tests on 21 metals, its reflectance near 633 nm missed the measured one by 4 percentage points in the median, but by 19 to 28 in copper, TiN and AuAl₂, and in an earlier test by 38 in VN."}, "notes": ["The spectrum is that of independent particles, without local fields or spin–orbit coupling. The free electrons' damping isn't calculated, but taken as 0.1 eV. The transitions between bands are smeared by 0.1 eV, and their lifetimes, which would smooth peaks and dips, are left out.", "A reflectance is a flat surface's at normal incidence, and the colour is that of its mirror reflection in daylight. They and ε are means over polarisations. The film is free-standing and has that mean ε, and the sunlight is AM1.5G. The sphere is far smaller than the wavelength, and a value for a range is a mean over photon energy. The dip is the lowest clear local minimum from 390 to 750 nm, and its place is only rough.", "The lowest plasmon is taken as the first energy at which ε₁ rises through zero with an ε₂ under 2, or under 5 if that zero is sharp. The strongest peak of energy loss can lie far higher. Over 8 eV ε₁ often grazes zero, so the plasmon can be many eV wide, and another zero could have counted. Its energy hasn't been tested against measurement."], "values": {"unscreened_plasma_energy_of_free_electrons_eV": 3.27, "least_unscreened_plasma_energy_over_polarisations_eV": 1.94, "polarisation_of_plasmon_and_onset": "along a", "lowest_plasmon_eV": 13.4, "interband_onset_eV": null, "reflectance_percent": {"450 nm": 50, "550 nm": 50, "633 nm": 55, "650 nm": 56}, "permittivity_at_633_nm": {"ε1": -2.1, "ε2": 18}, "dip_in_reflectance": {"wavelength_nm": 500, "reflectance_percent": 48}, "interband_ε2": {"0.5 eV": 53, "0.75 eV": 49, "1 eV": 45, "1.25 eV": 36, "1.5 eV": 33, "2 eV": 18, "3 eV": 15, "5 eV": 9.8}, "plasmonic_quality_−ε1/ε2_at_633_nm": 0.11, "colour_CIELAB": {"L*": 77, "a*": 3, "b*": 2, "C*": 4}, "sunlight_absorbed_by_an_opaque_piece_percent": 42, "daylight_through_a_10_nm_film_percent": 27, "width_of_hyperbolic_range_eV": 0.0, "absorption_of_a_small_sphere_in_water_um2_per_um3": {"400 to 700 nm": 15, "700 to 1350 nm": 4.5}, "mean_interband_ε2_from_800_to_2500_nm": 44}, "structure": {"cell": {"a": 4.116, "b": 15.678, "c": 8.812}, "sites": [["Sc", "4a", 0, 0, 0], ["Sc", "4c", 0, 0.1965, 0.25], ["Zn", "4c", 0, 0.3813, 0.25], ["Zn", "8f", 0, 0.1922, 0.6064], ["Zn", "8f", 0, 0.3486, 0.5242], ["Sn", "4c", 0, 0.545, 0.25]], "relaxed_in": "r²SCAN", "starting_structure": "a calculated one from the Alexandria database"}, "ground_state": {"method": "r²SCAN", "program": "dft", "energy_above_hull_meV_per_atom": 12, "magnetic_order": "none"}, "notes_on_the_results": {"notes": ["The free electrons' plasma energy is 3.27 eV (4.5 along a, 1.9 along b and 2.9 along c). The plasmon is given for light polarised along a, where the crystal conducts best. That polarisation's ε₁ first rises through zero at 1.54 eV, but with an ε₂ of 20 that is too damped to count as a plasmon. The lowest zero that is sharp, or has little loss, is the plasmon at 13.40 eV.", "Up to 8 eV, the mean ε₂ of the transitions between bands has a local peak of 54 at 0.6 eV. For light polarised along a, the ε₂ of the transitions between bands is already over 1 at 0.3 eV, the lowest energy that is looked at, so no onset is given. A clear window, in which it stays under 1 just above the plasmon, is looked for only where the plasmon lies under 5 eV.", "At 633 nm, by axis, ε is 1.4 + 18i along a, −5.9 + 17i along b and −1.7 + 20i along c. Depending on the polarisation, it reflects 51% along a, 59% along b and 55% along c, a contrast of 8 points.", "The absorption of a small sphere of it in water has no strong, clear peak between 0.5 and 5 eV, but rises to 52 μm² per μm³ by 5 eV. The sphere's plasmon needs ε₁ near −3.5 and a small ε₂.", "From 0.3 eV, the lowest energy that is looked at, to 1.43 eV, ε₁ is negative for one polarisation and positive for another, and that is the widest of several such stretches. But to count as hyperbolic it has to be larger in size than ε₂ in both, and no such range is 0.05 eV wide. Within that stretch it comes nearest at 0.40 eV, where ε is −79 + 52i along a, 49 + 50i along b and 25 + 69i along c."]}, "run_times": {"this_property": ["r²SCAN single point with independent-particle optics (16 atoms, 270 k-points, 202 bands, k·p interpolation between the k-points): 75 s on 16 vCPUs (AMD EPYC)."]}}